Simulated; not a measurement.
{"formula": "Sr3GeS4", "space_group": "Pmn2_1", "property": "Pockels effect", "method": {"name": "r²SCAN perturbation theory for χ⁽²⁾, the Raman tensors and the Born charges, and r²SCAN+rVV10 finite displacements for the vibrations at Γ, in a clamped cell at 0 K and at low optical frequency", "program": "The DFT code, with our own scripts for combining those by Veithen, Gonze and Ghosez's formula", "known_error": "The error of these figures isn't known, since our tests against measurement counted no such run."}, "notes": ["The remaining notes are on the crystal's structure and ground state.", "The gap in r²SCAN+rVV10 is typically 20 to 30% too narrow, by our tests."], "caution": "Some of these results are doubtful; see the notes after them.", "values": {"largest_r_pm_per_V": null, "largest_n3r_pm_per_V": null, "largest_n3r_over_the_permittivity_along_the_field_pm_per_V": null}, "structure": {"cell": {"a": 11.847, "b": 5.963, "c": 5.966}, "sites": [["Sr", "2a", 0, 0.2444, 0], ["Sr", "4b", 0.2499, 0.249, 0.4967], ["Ge", "2a", 0, 0.7767, 0.4672], ["S", "2a", 0, 0.1764, 0.4975], ["S", "2a", 0, 0.7471, 0.068], ["S", "4b", 0.2487, 0.7496, 0.4949]], "relaxed_in": "r²SCAN+rVV10", "starting_structure": "a calculated one from the Alexandria database"}, "ground_state": {"method": "r²SCAN+rVV10", "program": "dft", "energy_above_hull_meV_per_atom": 56, "magnetic_order": "none"}, "notes_on_the_results": {"notes": ["This run failed a check, so its figures are only in these notes, as calculated, and aren't given as values. A polar vibration, at 15 cm⁻¹, is too near zero to tell whether the crystal would distort, since for such a vibration a real frequency under 20 cm⁻¹ can't be told from an imaginary one. That vibration's kinetic energy is 69% Ge and 22% S. The polar vibrations' springs are so weak, above all that of the one at 15 cm⁻¹, that an error of 0.06 eV/Å² in the force constants could change the result by more than a quarter.", "The electrons' response keeps r²SCAN's own gap, which is about 2.4 eV on its k-mesh, though a mesh can miss the band edges. The cell is clamped, as above its acoustic resonances, so the part that a piezoelectric strain adds is left out.", "r in pm/V, with its electrons' and its ions' parts in brackets, and x, y and z along a, b and c: r₅₁ = −91.0 (−0.82, −90.2), r₃₃ = −5.16 (−2.13, −3.03), r₂₃ = +1.54 (+0.08, +1.46), r₁₃ = −1.08 (−0.76, −0.32), r₄₂ = +0.44 (+0.08, +0.36), and symmetry gives the rest.", "The largest coefficient for any polarisation of the light and direction of the field is 91.1 pm/V, for light polarised at θ = 45° from z and φ = 0° from x, and a field at θ = 88° from z and φ = 0° from x. The clamped permittivity along that field is 360.", "Of that coefficient, taken as positive, the electrons give +0.86 pm/V and the ions +90.2. The ions' largest part comes from the vibration at 15 cm⁻¹ (+89.5 pm/V, with its kinetic energy 69% on Ge and 22% on S). With the force constants stiffer by an assumed error of 0.06 eV/Å², the largest r would be about 41.4 pm/V. With them as much softer, it could change far more.", "The electrons' refractive index n at low frequency is 2.338 for light polarised along a, 2.251 along b and 2.255 along c. A field E changes the refractive index n by −n³rE/2.", "The product n³r reaches 1103 pm/V, for about the same light and field as r.", "The ratio of n³r to the clamped permittivity along the field reaches 10.8 pm/V, for light polarised at θ = 43° from z and φ = 0° from x, and a field at θ = 8° from z and φ = 0° from x. There n is 2.292, the clamped permittivity is 18.1, and r is 16.3 pm/V, of which the electrons give +1.60 pm/V and the ions +14.7. The ions' largest part comes from the vibration at 15 cm⁻¹ (+12.8 pm/V, with its kinetic energy 69% on Ge and 22% on S). With the force constants stiffer by an assumed error of 0.06 eV/Å², the r in the largest n³r over the permittivity would be about 9.17 pm/V. With them as much softer, it could change far more."]}, "run_times": {"this_property": ["r²SCAN DFPT Raman tensors and χ⁽²⁾ with their ground state (16 atoms, 32 k-points, 196-point k-mesh for the density and further k-points of its own for the field's response): 15 min on 16 vCPUs (Intel Xeon).", "r²SCAN+rVV10 finite-difference Γ-point phonons with their ground state (16 atoms, 48 k-points): 2.2 min on 16 vCPUs (AMD EPYC).", "r²SCAN DFPT permittivity and Born charges with their ground state (16 atoms, 48 k-points, further k-points of its own for the field's response): 51 s on 16 vCPUs (AMD EPYC).", "Together these used 4.8 vCPU-hours."]}}